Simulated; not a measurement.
{"formula": "Ca2MgAsN", "space_group": "P4/mmm", "property": "band gap", "method": {"name": "HSE06, without phonons or spin–orbit coupling, but for the values that name the coupling", "program": "dft"}, "notes": ["The change that spin–orbit coupling makes to the gap is from HSE06 made self-consistent with it.", "In our tests on 16 gaps under 4 eV, HSE06 with the coupling was 0.2 eV narrower than measured on average, and it can be 1 eV narrower in an ionic crystal."], "caution": "Some of these results are doubtful; see the notes after them.", "values": {"band_gap_eV": 0.06, "gap_type": "direct", "valence_top_at": "Γ", "conduction_bottom_at": "Γ", "least_direct_gap_eV": 0.06, "band_gap_with_spin_orbit_eV": 0.0}, "structure": {"cell": {"a": 4.79, "c": 4.173}, "sites": [["Ca", "2e", 0, 0.5, 0.5], ["Mg", "1a", 0, 0, 0], ["As", "1c", 0.5, 0.5, 0], ["N", "1b", 0, 0, 0.5]], "relaxed_in": "r²SCAN", "starting_structure": "a calculated one from the Alexandria database"}, "ground_state": {"method": "r²SCAN", "program": "dft", "energy_above_hull_meV_per_atom": 40, "band_gap_eV": 0.0, "magnetic_order": "none"}, "notes_on_the_results": {"notes": ["With the coupling, the bands touch or nearly do, so any gap is under 0.05 eV.", "The real crystal may still have a narrow gap.", "The remaining notes are on the crystal's structure and ground state.", "The ground state's bands, in r²SCAN, touch or overlap only slightly, and that functional can close a real gap."], "on_the_method": {"known_error": "In our tests on 27 semiconductors to which it gave under 1 eV, HSE06 missed the measured gap by 0.2 eV on average."}}, "run_times": {"this_property": ["HSE06 single point with band energies, 4 runs (5 atoms, 224 k-points): from 36 s (bands at 2 k-points) to 49 s (bands at 5 k-points) on 16 vCPUs (AMD EPYC), summing to 3.0 min.", "r²SCAN+SOC single point with band energies (5 atoms, 128 k-points, with a search for the band edges over many further k-points): 7 s on 16 vCPUs (AMD EPYC).", "HSE06+SOC single point with band energies (5 atoms, 224 k-points, bands at 2 k-points): 2.3 min on 16 vCPUs (AMD EPYC).", "Together these used 87 vCPU-minutes."]}}